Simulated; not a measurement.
{"material": "amorphous SiO₂/largely crystalline HfO₂ with an oxide layer of 75% Ge and 25% Ca", "family": "dipole layers between amorphous silica and largely crystalline hafnia", "design": {"dopant": "Ge", "codopant": "Ca", "share": 25}, "added_cations_1e14_per_cm2": {"Ca": 1.81, "Ge": 5.44}, "method": "Learned potentials made this structure. NEP89 quenched the two films, and PET-MAD relaxed them, and then, with every mass set to 25 u, melted the middle of the stack at 5000 K, held it at 3200 K for 4.5 ps, cooled it to 1400 K in 9 ps and then to 100 K, and relaxed it. r²SCAN at 500 eV (PAW, Γ point, dipole correction) then relaxed it for up to 12 steps, towards 0.12 eV/Å. Atoms tagged 0 stayed where the potentials put them, and those tagged 2 moved as one body. The undoped stacks' and crystalline oxides' values were calculated beforehand in the DFT code, with the same PAW files. A threshold shift is the vacuum step of a blank, which is the same stack with a layer of HfO₂, less this stack's.", "check_against_measurements": "This method missed its check: for six elements, differences between mean shifts were 0.32 V off, where 0.25 was allowed and predicting no change gives 0.44. That supports a large change's direction, and not its size. The other quantities are unchecked. No measured shift was compared for Ca. No measured shift was compared for Ge.", "limits": "There is no silicon channel, gate metal or fixed charge, and the layer was put at the interface by hand. The potentials have no explicit long-range electrostatics. PET-MAD's energies favour large dipoles more than r²SCAN's do, so it probably exaggerates differences between layers. The slab's free faces can set its gap. The melt's height is fixed by an assumed volume for each oxide, which the added thickness mostly repeats.", "note": "This is one small glass. Its step scatters from glass to glass by 0.6 to 1.2 V, depending on the layer, so only the mean of many is a prediction. A state's shares are as the DFT code divides it among the atoms, and another division would give other shares.", "zero_of_the_shifts": "The blank only adds HfO₂ to HfO₂, which should shift nothing, yet its vacuum step lies 0.26 ± 0.05 V from that of the stack with no layer, for an unknown cause. So the zero of these shifts is unsure by about that much, and those from the blank were mostly more negative than the measured ones. This layer's mean shift is negative from the blank and positive from the stack with no layer, so the calculation doesn't show which way it moves a threshold.", "threshold_shift_of_all_cells_V": {"mean": -0.26, "standard_error": 0.087, "cells": 128, "mean_from_the_stack_with_no_layer": 0.005}, "r2SCAN": {"vacuum_step_hafnia_less_silica_eV": -2.034, "slab_gap_eV": 3.823, "highest_filled_state_shares": {"Si": 0.04, "O": 0.94, "Hf": 0.0, "Ca": 0.02, "Ge": 0.0}, "lowest_empty_state_shares": {"Si": 0.01, "O": 0.55, "Hf": 0.24, "Ca": 0.01, "Ge": 0.19}, "threshold_shift_V": 0.34, "largest_force_left_eV_per_angstrom": 0.097, "dopants": {"Ca": {"effective_coordination_number": 4.54, "oxygen_bond_angstrom": 2.371, "share_of_its_oxygens_on_Si": 0.64, "share_of_its_oxygens_on_Hf": 0.27}, "Ge": {"effective_coordination_number": 4.12, "oxygen_bond_angstrom": 1.77, "share_of_its_oxygens_on_Si": 0.24, "share_of_its_oxygens_on_Hf": 0.62}}, "Si_O_Si_bridges": 42, "oxygens_on_one_Si": 12, "O_O_bonds": 0}, "structure_from_the_learned_potentials": {"cell_angstrom": [10.5, 10.5, 29.0], "elements": "Si O O O O O Si O O O O O Si Si O Si O O O Si O O O Si O Si Si Si O O Si Si O Si Si Si O O O Si Si O Si O O Si O O O O O Si O Si O O O O Si O Si O Si O O O O O O O O O O O O O O O Hf Hf O O O O O Hf Hf Hf Hf O O O O O O O Hf O Hf Hf O Hf O Hf Hf O O O O O Hf O O O O O O Hf O O O Hf O O Hf Hf O Hf O O Hf O Hf Hf O Hf O O O O O O Hf Hf Ca O O O O O Ge O O O O Ca Ge O O O Ge O Ge O Ge Ge", "tags": "1101111100111111100001001000011101100010000010000010101010100010111001111112221212212121112122112122222122211121121221121211111222122122111222111111111111111111111111", "positions_angstrom": [[0.392, 2.157, 11.697], [10.095, 5.794, 11.069], [5.498, 1.942, 7.791], [5.191, 7.387, 11.704], [7.263, 3.506, 13.332], [3.494, 7.939, 9.947], [2.473, 6.788, 9.411], [2.079, 6.281, 15.774], [8.62, 5.064, 6.692], [3.021, 6.167, 7.998], [4.249, 1.56, 12.533], [8.004, 4.051, 10.943], [4.899, 8.497, 10.521], [6.699, 3.444, 11.751], [5.373, 4.284, 11.583], [9.62, 0.608, 14.013], [7.76, 6.644, 11.591], [2.45, 4.68, 5.788], [6.457, 4.384, 8.02], [3.416, 8.642, 6.252], [3.221, 0.674, 7.431], [8.352, 5.928, 9.144], [1.993, 8.897, 7.048], [6.089, 3.212, 6.969], [9.817, 1.752, 12.845], [8.752, 9.887, 7.314], [2.376, 6.126, 6.483], [6.188, 8.374, 7.803], [5.011, 3.895, 5.966], [4.004, 1.594, 9.905], [2.798, 1.363, 13.203], [4.964, 1.141, 11.155], [9.232, 0.253, 6.014], [8.551, 5.555, 10.689], [1.021, 5.323, 11.649], [0.744, 7.982, 7.575], [3.233, 3.182, 7.784], [9.786, 8.64, 7.486], [1.068, 7.55, 9.105], [7.53, 5.58, 7.807], [8.826, 3.444, 6.593], [0.48, 1.343, 7.631], [0.002, 1.269, 6.072], [3.533, 9.895, 5.222], [2.234, 5.611, 10.507], [3.462, 3.5, 6.185], [7.404, 2.807, 6.121], [4.726, 8.61, 7.186], [8.807, 0.345, 8.633], [3.287, 2.171, 5.278], [6.915, 8.732, 12.955], [3.953, 1.818, 8.333], [8.776, 5.749, 14.842], [2.821, 0.724, 5.825], [0.885, 3.704, 11.807], [9.991, 2.781, 5.665], [6.415, 1.882, 11.223], [9.069, 2.975, 8.135], [6.61, 7.213, 12.531], [6.768, 6.92, 7.385], [9.789, 1.638, 8.692], [0.836, 6.633, 6.645], [9.349, 1.556, 16.9], [7.237, 9.408, 7.14], [4.933, 10.007, 11.08], [10.356, 1.855, 10.19], [6.244, 6.106, 13.672], [3.229, 7.18, 5.571], [1.272, 0.677, 5.311], [10.033, 1.319, 15.473], [1.604, 6.122, 12.906], [6.07, 8.443, 9.408], [1.909, 6.985, 18.299], [8.732, 5.324, 20.102], [7.361, 9.473, 17.426], [9.929, 5.317, 23.729], [1.872, 5.323, 23.768], [7.44, 3.575, 21.96], [6.224, 2.819, 17.137], [0.724, 0.068, 23.349], [9.611, 0.336, 18.0], [9.967, 3.567, 21.771], [1.873, 8.817, 23.768], [1.705, 1.237, 12.024], [4.674, 5.329, 23.71], [9.631, 3.571, 19.493], [3.305, 8.822, 22.234], [2.509, 2.812, 18.742], [3.721, 10.485, 16.067], [3.471, 8.794, 20.147], [4.675, 1.828, 23.712], [2.092, 9.204, 16.255], [9.966, 7.069, 21.772], [4.715, 7.074, 21.751], [4.41, 9.392, 17.646], [8.804, 1.675, 20.094], [8.557, 5.325, 22.256], [2.98, 0.994, 17.844], [8.557, 1.825, 22.256], [0.725, 7.07, 23.35], [7.442, 7.077, 21.96], [5.965, 0.077, 23.343], [4.674, 8.826, 23.708], [4.15, 0.052, 19.354], [0.726, 3.569, 23.35], [2.186, 0.069, 21.95], [4.714, 3.572, 21.755], [5.869, 0.951, 18.986], [10.294, 7.937, 16.437], [3.605, 5.172, 20.101], [5.967, 3.576, 23.343], [4.516, 3.46, 18.196], [4.516, 2.036, 15.899], [7.114, 5.327, 23.773], [9.825, 2.915, 17.602], [2.189, 3.572, 21.953], [9.93, 8.825, 23.728], [5.942, 8.2, 16.917], [0.925, 1.95, 19.716], [1.876, 1.818, 23.768], [8.502, 8.968, 20.034], [5.967, 7.077, 23.34], [6.063, 5.819, 19.897], [4.582, 6.478, 17.539], [7.654, 7.04, 19.552], [0.04, 0.265, 19.81], [3.585, 1.886, 20.174], [3.306, 1.822, 22.236], [7.117, 1.828, 23.778], [7.438, 0.078, 21.962], [5.448, 3.973, 19.877], [7.114, 8.828, 23.774], [3.305, 5.324, 22.236], [7.63, 0.067, 18.885], [2.186, 7.072, 21.949], [8.556, 8.828, 22.254], [1.063, 9.358, 18.975], [7.092, 3.475, 18.827], [7.589, 8.028, 15.427], [4.713, 0.075, 21.755], [9.934, 1.819, 23.724], [9.965, 0.065, 21.769], [4.257, 7.017, 19.527], [1.107, 5.386, 17.359], [3.946, 5.484, 12.593], [5.658, 9.914, 15.427], [1.057, 4.328, 19.073], [2.498, 2.761, 14.041], [4.143, 4.79, 15.016], [5.968, 8.181, 19.219], [3.814, 6.309, 15.931], [9.718, 5.595, 17.324], [10.348, 9.736, 13.764], [7.99, 0.43, 14.215], [7.538, 6.822, 17.564], [1.185, 8.137, 14.28], [8.838, 6.823, 16.299], [6.707, 4.248, 15.935], [7.712, 1.505, 16.965], [2.213, 3.634, 16.781], [1.201, 8.43, 17.522], [2.865, 0.134, 14.237], [3.339, 3.283, 15.46], [4.618, 7.654, 15.258], [7.114, 9.487, 14.51], [7.3, 4.866, 14.417]]}, "structure_after_r2SCAN": {"cell_angstrom": [10.5, 10.5, 29.0], "elements": "Si O O O O O Si O O O O O Si Si O Si O O O Si O O O Si O Si Si Si O O Si Si O Si Si Si O O O Si Si O Si O O Si O O O O O Si O Si O O O O Si O Si O Si O O O O O O O O O O O O O O O Hf Hf O O O O O Hf Hf Hf Hf O O O O O O O Hf O Hf Hf O Hf O Hf Hf O O O O O Hf O O O O O O Hf O O O Hf O O Hf Hf O Hf O O Hf O Hf Hf O Hf O O O O O O Hf Hf Ca O O O O O Ge O O O O Ca Ge O O O Ge O Ge O Ge Ge", "tags": "1101111100111111100001001000011101100010000010000010101010100010111001111112221212212121112122112122222122211121121221121211111222122122111222111111111111111111111111", "positions_angstrom": [[0.35, 2.083, 11.707], [10.072, 5.637, 11.046], [5.498, 1.942, 7.791], [5.176, 7.284, 11.633], [7.207, 3.404, 13.297], [3.448, 7.906, 9.961], [2.442, 6.754, 9.406], [1.826, 6.104, 15.746], [8.62, 5.064, 6.692], [3.021, 6.167, 7.998], [4.134, 1.482, 12.539], [7.958, 3.937, 10.898], [4.865, 8.447, 10.51], [6.654, 3.343, 11.717], [5.334, 4.186, 11.536], [9.48, 0.51, 13.963], [7.758, 6.492, 11.65], [2.45, 4.68, 5.788], [6.457, 4.384, 8.02], [3.416, 8.642, 6.252], [3.221, 0.674, 7.431], [8.321, 5.905, 9.166], [1.993, 8.897, 7.048], [6.089, 3.212, 6.969], [9.752, 1.688, 12.84], [8.752, 9.887, 7.314], [2.376, 6.126, 6.483], [6.188, 8.374, 7.803], [5.011, 3.895, 5.966], [3.982, 1.556, 9.902], [2.684, 1.145, 13.165], [4.89, 1.073, 11.173], [9.232, 0.253, 6.014], [8.521, 5.44, 10.684], [1.01, 5.225, 11.625], [0.744, 7.982, 7.575], [3.233, 3.182, 7.784], [9.786, 8.64, 7.486], [1.045, 7.527, 9.104], [7.53, 5.58, 7.807], [8.826, 3.444, 6.593], [0.48, 1.343, 7.631], [0.002, 1.269, 6.072], [3.533, 9.895, 5.222], [2.198, 5.544, 10.467], [3.462, 3.5, 6.185], [7.404, 2.807, 6.121], [4.726, 8.61, 7.186], [8.807, 0.345, 8.633], [3.287, 2.171, 5.278], [6.868, 8.608, 12.917], [3.953, 1.818, 8.333], [8.64, 5.638, 14.807], [2.821, 0.724, 5.825], [0.927, 3.606, 11.839], [9.991, 2.781, 5.665], [6.355, 1.772, 11.256], [9.069, 2.975, 8.135], [6.56, 7.092, 12.503], [6.768, 6.92, 7.385], [9.789, 1.638, 8.692], [0.836, 6.633, 6.645], [9.098, 1.364, 16.858], [7.237, 9.408, 7.14], [4.848, 9.939, 11.112], [10.316, 1.857, 10.195], [6.12, 5.998, 13.636], [3.229, 7.18, 5.571], [1.272, 0.677, 5.311], [9.843, 1.159, 15.458], [1.588, 6.063, 12.859], [6.044, 8.442, 9.407], [1.681, 6.812, 18.268], [8.493, 5.081, 20.06], [7.091, 9.302, 17.421], [9.691, 5.061, 23.678], [1.634, 5.066, 23.717], [7.202, 3.318, 21.909], [6.037, 2.685, 17.03], [0.486, -0.189, 23.298], [9.354, 0.148, 17.961], [9.728, 3.31, 21.721], [1.635, 8.56, 23.718], [1.61, 1.077, 11.966], [4.435, 5.072, 23.659], [9.39, 3.338, 19.456], [3.066, 8.565, 22.183], [2.288, 2.608, 18.698], [3.549, 10.302, 15.994], [3.262, 8.541, 20.092], [4.437, 1.572, 23.661], [1.942, 9.008, 16.183], [9.728, 6.812, 21.721], [4.477, 6.817, 21.701], [4.23, 9.221, 17.569], [8.562, 1.437, 20.061], [8.319, 5.068, 22.205], [2.779, 0.818, 17.754], [8.318, 1.568, 22.205], [0.486, 6.813, 23.3], [7.204, 6.82, 21.91], [5.727, -0.18, 23.293], [4.436, 8.57, 23.657], [3.883, -0.183, 19.285], [0.487, 3.312, 23.3], [1.948, -0.188, 21.9], [4.476, 3.316, 21.705], [5.631, 0.696, 19.068], [10.072, 7.887, 16.401], [3.372, 4.892, 20.032], [5.728, 3.319, 23.292], [4.328, 3.221, 18.142], [4.354, 1.865, 15.832], [6.876, 5.07, 23.722], [9.555, 2.736, 17.559], [1.95, 3.316, 21.903], [9.691, 8.568, 23.677], [5.735, 8.0, 16.84], [0.695, 1.709, 19.643], [1.638, 1.562, 23.717], [8.265, 8.714, 19.989], [5.728, 6.82, 23.29], [5.831, 5.548, 19.831], [4.34, 6.275, 17.459], [7.414, 6.784, 19.474], [-0.188, 0.035, 19.748], [3.334, 1.652, 20.126], [3.067, 1.565, 22.186], [6.878, 1.572, 23.727], [7.2, -0.178, 21.911], [5.243, 3.691, 19.826], [6.876, 8.571, 23.723], [3.066, 5.067, 22.185], [7.391, -0.153, 18.906], [1.947, 6.815, 21.898], [8.318, 8.571, 22.204], [0.929, 9.24, 18.866], [6.894, 3.244, 18.767], [7.439, 7.915, 15.392], [4.475, -0.182, 21.704], [9.696, 1.562, 23.674], [9.726, -0.192, 21.718], [4.033, 6.755, 19.467], [0.897, 5.193, 17.345], [3.917, 5.412, 12.524], [5.493, 9.729, 15.349], [0.812, 4.104, 19.035], [2.253, 2.438, 14.098], [3.91, 4.606, 14.94], [5.731, 7.897, 19.148], [3.563, 6.129, 15.854], [9.536, 5.509, 17.292], [10.209, 9.644, 13.698], [7.841, 0.327, 14.127], [7.322, 6.639, 17.476], [1.106, 8.078, 14.163], [8.669, 6.727, 16.25], [6.521, 4.143, 15.869], [7.462, 1.32, 16.87], [2.03, 3.455, 16.754], [1.016, 8.254, 17.44], [2.778, -0.16, 14.105], [3.141, 3.096, 15.425], [4.379, 7.47, 15.176], [6.982, 9.38, 14.468], [7.176, 4.758, 14.377]]}, "run_times": ["melt and quench of 2 cells with the learned potential PET-MAD, 64 runs (166 atoms): 2,285 to 4,811 s each on 4 vCPUs (AMD EPYC, Intel Xeon).", "r²SCAN relaxation, 128 runs (166 atoms): 95 to 694 s each on 16 vCPUs (AMD EPYC, Intel Xeon).", "HSE06 single point, 4 runs (166 atoms): 393 to 558 s each on 16 vCPUs (AMD EPYC)."]}